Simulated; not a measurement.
{"material": "amorphous Hf₀.₆Ho₀.₄O₁.₈ on GaN", "family": "amorphous insulators on GaN and silicon carbide", "design": {"channel": "GaN", "host": "Hf", "guest": "Ho", "share": 0.4, "nitrogen": 0}, "what": "band alignment of amorphous Hf₀.₆Ho₀.₄O₁.₈ on GaN(0001)", "method": "The line-up is the mean of 10 stacks in r²SCAN, and the insulator's edges are the median of 6 vibrating cells in dielectric-dependent PBE0. All were quenched with the learned potential PET-MAD. The channel's edges are HSE06's, with spin–orbit coupling. The code is our DFT code, but for the channel's lattice and spin–orbit shift and the permittivity, which are VASP's. The interfaces are abrupt, with no interlayer. A stack has a gap if r²SCAN gives it over 0.3 eV at its one k-point. The others are averaged in, and the barriers are unsound if they are the majority. The optical permittivity is from r²SCAN in VASP.", "check_against_measurements": {"summary": "Barriers for holes were compared with 18 photoemission values from three groups, mostly of simple oxides on GaN. A change of insulator within one group's values was 0.63 eV off, against 1.03 eV for predicting no change, but among the metal oxides alone it was hardly better than predicting no change. Barriers for electrons failed the same check (1.6 eV off, no better than no change), and oxynitrides, the interface's own dipole and the other properties are unchecked.", "properties": {"barrier for holes": {"bar": "missed, with an error in a change of 0.63 eV, where 0.5 was allowed and predicting no change gives 1.03", "least_change_taken_as_resolved": "0.65 eV"}}, "failed": {"barrier for electrons": "an error in a change of 1.63 eV, against a bar of 0.50 and 1.60 for predicting no change"}}, "known_limit": "Against 12 measured cases on GaN and SiC, ten of this method's conduction edges were within about 0.8 eV, as often high as low. MgO's was about 3 eV too low, and that of an oxide of Al and Ti 1.5 eV too high. So a change in the barrier for electrons between insulators was no better than predicting none. Where our DFT code holds a lanthanide's 4f shell in the core, it uses pslibrary's PAW files with an added f projector. That projector was set by agreement with VASP, so a repeat in VASP isn't wholly independent.", "caveats": ["The learned potential treated Ho as Y. DFT has Ho with its 4f shell in the core, so the edges leave out any 4f levels.", "By our own rule, a cell is partly crystallised if its cations' strongest Bragg peak is over half a perfect crystal's. Glassy ones have 0.15 to 0.4 of it, and some lie between.", "The hybrid's gaps of these glasses can miss those of real films by about 2 eV either way. Silica's is 9.9 eV against a measured 8.9 (Afanas'ev and Stesmans, 2000), and MgO's barriers on GaN are 2.3 eV for holes and 0.1 for electrons, against a measured 1.2 and 2.8 (Supardan and colleagues, 2019)."], "against_photoemission": "This very pair wasn't compared. In the check's HfO₂ on GaN, the barrier for holes is 0.31 eV above the median of 2 series of measurements (whose values span 1.3 eV). This design may miss by another amount.", "percent_of_stacks_with_a_gap": 100.0, "channel_gap_ev": 3.154, "values": {"electron_barrier_ev": 1.686, "hole_barrier_ev": 1.151, "insulator_gap_ev": 5.991, "density_g_cm3": 8.766, "optical_permittivity": 3.937}, "standard_errors_of_sampling": {"electron_barrier_ev": 0.099, "hole_barrier_ev": 0.078, "insulator_gap_ev": 0.085, "density_g_cm3": 0.093, "optical_permittivity": 0.022}, "partly_crystallised_but_counted_with_the_rest": {"stacks": "1 of 10", "cells_of_the_glass": "1 of 6"}, "definitions": "The barrier for holes is the channel's valence edge less the insulator's, and that for electrons is the insulator's conduction edge less the channel's. By our own rule, the glass's valence edge passes over one filled level for every 20 anions, which in oxides usually puts it 0.2 to 0.7 eV under the highest, and with nitrogen can put it further. Its conduction edge passes over up to as many empty levels that are spread over fewer than ten atoms.", "run_times": ["r²SCAN and HSE06 on the channel's crystal in our DFT code (4 atoms): 11 s on 16 vCPUs (Intel Xeon).", "melt, quench and vibrations of the glass with PET-MAD, 6 runs (98 atoms): 1,258 to 1,694 s each on 4 vCPUs (AMD EPYC).", "r²SCAN relaxation of the glass in our DFT code, 6 runs (98 atoms): 196 to 528 s each on 16 vCPUs (AMD EPYC, Intel Xeon).", "levels of the glass in our DFT code, once with HSE06 and twice with dielectric-dependent PBE0, 6 runs (98 atoms): 441 to 829 s each on 16 vCPUs (AMD EPYC, Intel Xeon).", "melt and quench of the insulator on the channel with PET-MAD, 10 runs (275 atoms): 1,005 to 2,086 s each on 16 vCPUs (AMD EPYC, Intel Xeon).", "r²SCAN relaxation of the stack in our DFT code, 10 runs (365 atoms): 457 to 1,437 s each on 16 vCPUs (Intel Xeon)."]}